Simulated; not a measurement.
{"formula": "Ba3Pd2Au4", "space_group": "C2/m", "property": "relaxed structure and formation energy", "method": {"name": "r²SCAN", "program": "our DFT code", "known_error": "On alloys and other crystals with few anions or none in our tests, it missed measured formation enthalpies by 0.05 eV per atom and volumes by 1.5% on average. Its competing phases and elements may have used any of our builds. Put on one zero, their energies agreed within 0.13 meV per atom in nine of ten, but about one magnetic run in fifty ended in another state."}, "notes": ["A learned potential took the relaxation's first steps, and DFT finished it. No distortion of lower symmetry was looked for, except any that an order of spins or orbitals brings, so the crystal may be unstable against one.", "The values with spin–orbit coupling rest on a further run, with no atom moved. All the others leave it out. In our tests on six compounds, our DFT code and VASP differed by 0.01 eV per atom on average in the coupling's effect on the formation energy.", "The hull is built from a list of measured and predicted phases of these elements, in the same method. Most of those were relaxed by a learned potential and then loosely by DFT, which in a few left the potential's cell as it was.", "In our tests the cohesive energies of 22 transition metals missed by 0.4 eV per atom on average, and a compound carries its elements' errors in proportion.", "The states at the Fermi level are averaged over about 0.1 eV.", "A label such as Ba1 counts that element's sites, in the structure's order.", "The formation energy is relative to bcc Ba, fcc Pd (ferromagnetic in r²SCAN, unlike the real metal; the moments lower that metal by about 10 meV per Pd atom) and fcc Au.", "Our list of phases has no other structure of this formula, so none was compared."], "structure": {"cell": {"a": 11.849, "b": 4.737, "c": 9.228, "beta": 106.08}, "sites": [["Ba", "2a", 0, 0, 0], ["Ba", "4i", 0.3311, 0, 0.3373], ["Pd", "4i", 0.3923, 0, 0.7222], ["Au", "4i", 0.055, 0, 0.3837], ["Au", "4i", 0.28, 0, 0.94]], "relaxed_in": "r²SCAN", "before_relaxation": {"source": "a calculated one from the Alexandria database", "space_group": "C2/m", "cell": {"a": 11.963, "b": 4.802, "c": 9.308, "beta": 106}, "sites": [["Ba", "2a", 0, 0, 0], ["Ba", "4i", 0.3311, 0, 0.3375], ["Pd", "4i", 0.3921, 0, 0.7213], ["Au", "4i", 0.0548, 0, 0.3829], ["Au", "4i", 0.28, 0, 0.9407]]}}, "values": {"formation_energy_eV_per_atom": -0.736, "energy_above_hull_meV_per_atom": 24, "cohesive_energy_eV_per_atom": 3.85, "band_gap_eV": 0.0, "states_at_fermi_level_per_eV_per_atom": 0.33, "unenhanced_sommerfeld_coefficient_mJ_per_K2_per_mol_of_atoms": 0.77, "density_g_per_cm3": 9.43, "volume_Å3_per_atom": 27.65, "magnetic_order": "none", "formation_energy_with_spin_orbit_eV_per_atom": -0.725, "band_gap_with_spin_orbit_eV": 0.0, "states_at_fermi_level_with_spin_orbit_per_eV_per_atom": 0.34, "dimensions_of_bonding": 3, "is_polar": false, "nearest_neighbours_Å": {"Pd–Au": 2.7, "Ba–Au": 3.42}, "neighbours": {"Ba1": "8 Au (2 at 3.42, 4 at 3.45 and 2 at 3.51 Å) and 4 Pd at 3.46 Å", "Ba2": "8 Au at 3.42 to 3.55 Å and 4 Pd (1 at 3.42, 1 at 3.47 and 2 at 3.48 Å)", "Pd": "3 Au at 2.70 Å and 6 Ba at 3.42 to 3.48 Å", "Au1": "2 Pd at 2.70 Å, 1 Au at 2.80 Å and 6 Ba (2 at 3.42, 2 at 3.48 and 2 at 3.49 Å)", "Au2": "1 Pd at 2.70 Å, 2 Au at 2.79 Å and 6 Ba at 3.45 to 3.55 Å"}, "lowest_mixture_of_other_formulas": [{"formula": "BaAu2", "space_group": "P6/mmm", "share_of_atoms": 0.667, "formation_energy_eV_per_atom": -0.816, "structure_is_from": "the Materials Project"}, {"formula": "BaPd2", "space_group": "Fd-3m", "share_of_atoms": 0.333, "formation_energy_eV_per_atom": -0.648, "structure_is_from": "the Materials Project"}], "energy_above_that_mixture_meV_per_atom": 24}, "notes_on_the_results": {"notes": ["The relaxed crystal is itself among the listed phases, one from Alexandria.", "No lower state came from starting with parallel spins."]}, "run_times": {"relaxation_and_ground_state": ["The learned potential PET-MAD, first guess at the structure, which DFT may not use (9 atoms): 16 s on 4 vCPUs (AMD EPYC).", "Our DFT code, r²SCAN single point, 4 runs (9 atoms): from 15 s (120 k-points, light settings) to 25 s (120 k-points, spin-polarised, light settings) on 4 vCPUs (AMD EPYC), summing to 77 s.", "Our DFT code, r²SCAN single point (9 atoms, 450 k-points): 17 s on 16 vCPUs (AMD EPYC).", "Our DFT code, r²SCAN relaxation (9 atoms, 180 k-points, 5 steps): 17 s on 16 vCPUs (AMD EPYC).", "Our DFT code, r²SCAN single point with band energies (9 atoms, 200 k-points, bands at 252 k-points): 18 s on 16 vCPUs (AMD EPYC).", "Our DFT code, r²SCAN single point with density of states (9 atoms, 100 k-points, 800-point k-mesh for the density of states): 17 s on 16 vCPUs (AMD EPYC).", "Our DFT code, r²SCAN+SOC single point with density of states (9 atoms, 100 k-points, 800-point k-mesh for the density of states): 66 s on 16 vCPUs (AMD EPYC).", "Together these used 42 vCPU-minutes."]}}